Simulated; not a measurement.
{"formula": "C10H5FN2", "space_group": "P-1", "property": "Bader charges", "method": {"name": "r²SCAN+rVV10, with Bader's analysis of the density", "program": "our DFT code", "known_error": "In our tests on over 100 crystals, our DFT code's and VASP's mean charges of an element differed by 0.01 e in the median, and by about 0.3 e at most, in perchlorates, where our DFT code's match a calculation with all the electrons."}, "notes": ["Sites are numbered by element in the order of the structure's list, and are given only where an element's atoms differ by 0.05 e or more.", "A Bader charge is not an oxidation state: in a salt it's usually smaller, and in an alloy it also counts how the atoms share the space.", "Our own script averages the atoms' charges, and gives any maximum of the density on a bond between two like atoms of a non-metal or metalloid to those atoms.", "The remaining notes are on the crystal's structure and ground state.", "In a crystal of molecules, the gap in r²SCAN+rVV10 was typically 35 to 45% narrower than by G₀W₀ in our tests."], "structure": {"cell": {"a": 6.818, "b": 7.029, "c": 8.896, "alpha": 104.68, "beta": 99.49, "gamma": 102.98}, "sites": [["C", "2i", 0.0053, 0.3869, 0.1728], ["C", "2i", 0.02, 0.0869, 0.7602], ["C", "2i", 0.0501, 0.7469, 0.9881], ["C", "2i", 0.0896, 0.2183, 0.9146], ["C", "2i", 0.1904, 0.0111, 0.2962], ["C", "2i", 0.1955, 0.4938, 0.2719], ["C", "2i", 0.2055, 0.6209, 0.4266], ["C", "2i", 0.2627, 0.846, 0.0525], ["C", "2i", 0.3345, 0.9792, 0.2063], ["C", "2i", 0.3896, 0.4934, 0.2345], ["H", "2i", 0.1247, 0.5938, 0.7749], ["H", "2i", 0.1247, 0.0589, 0.6833], ["H", "2i", 0.2529, 0.2971, 0.9575], ["H", "2i", 0.3708, 0.8147, 0.979], ["H", "2i", 0.4972, 0.0575, 0.2579], ["N", "2i", 0.2132, 0.727, 0.5517], ["N", "2i", 0.45, 0.5047, 0.7931], ["F", "2i", 0.2579, 0.1413, 0.445]], "relaxed_in": "r²SCAN+rVV10", "starting_structure": "a measured one from the Crystallography Open Database"}, "values": {"mean_charges_e": {"C": 0.26, "H": 0.12, "N": -1.26, "F": -0.68}, "charges_of_unlike_sites_e": {"C1": 0.02, "C2": 0.02, "C3": 0.02, "C4": -0.03, "C5": 0.49, "C6": 0.2, "C7": 0.97, "C8": -0.03, "C9": 0.0, "C10": 0.95, "H1": 0.15, "H2": 0.13, "H3": 0.1, "H4": 0.08, "H5": 0.13}, "mean_basin_volumes_Å3": {"C": 10.1, "H": 5.9, "N": 22.1, "F": 16.8}}, "ground_state": {"method": "r²SCAN+rVV10", "program": "our DFT code", "energy_above_hull_meV_per_atom": 397, "magnetic_order": "none"}, "notes_on_the_results": {"notes": ["The remaining notes are on the crystal's structure and ground state.", "Its volume ends 8% smaller than in the measured structure from which it began. The calculation leaves out thermal and zero-point expansion."]}, "run_times": {"this_property": ["Our DFT code, r²SCAN+rVV10 single point with Bader charges (36 atoms, 120 k-points): 17 s on 16 vCPUs (AMD EPYC)."]}}